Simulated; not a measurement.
{"title": "A matched pair for the selective deposition of Ru: Ru(EtCp)(dmpd), with Si(nPr)(OMe)₃ as the inhibitor, on Ru(0001) and on SiOCH", "precursor": "Ru(EtCp)(dmpd) [(2,4-dimethylpentadienyl)(ethylcyclopentadienyl)ruthenium]", "inhibitor": "Si(nPr)(OMe)₃ [trimethoxy(propyl)silane]", "co-reactant": "H₂ [hydrogen]", "series": ["Selective deposition: each precursor, after Si(nPr)(OMe)₃ [trimethoxy(propyl)silane], on two surfaces. The first is bare Ru(0001), and the second is methylated amorphous SiO₂ (a model of SiOCH), with 2.8 Si–CH₃ and 1.4 OH per nm²", "Selective deposition: Ru(EtCp)(dmpd) [(2,4-dimethylpentadienyl)(ethylcyclopentadienyl)ruthenium], after each inhibitor, on two surfaces. The first is bare Ru(0001), and the second is methylated amorphous SiO₂ (a model of SiOCH), with 2.8 Si–CH₃ and 1.4 OH per nm²"], "method": "Plane-wave PAW DFT, on periodic slabs. Learned potentials quenched any glass and proposed the poses and paths, and r²SCAN+rVV10 refined the lowest, so it gives the structures, bond lengths and charges. The other functionals' energies are single points on those structures, with hybrids only where the slab has a gap. A lower pose or path may exist, and only a few sorts of first reaction were searched. On a layer those were up to three sorts at what is left of the surface, and one attack on the inhibitor.", "known_errors": "Such calculations failed our test of whether they predict a measured selectivity. A kinetic rule, which we fixed beforehand, turned their energies into a call of growth on one surface, on the other, or with no selectivity. It was right for 22 of 50 published cases (44%), where always saying “no selectivity” is right for 25. Of the 25 selective cases it got 6 and had 3 backwards, and it called 9 of the other 25 selective. Where all the functionals agreed it was right for 19 of 38. On 24 further cases it got 11, as does that same guess. This tests the slabs, the energies and that rule together, and says nothing of any one energy's accuracy. The simpler comparisons of rates that are given here weren't tested themselves, and neither they nor the methods' agreement should be read as a forecast of whether or where a film grows. Each surface is one small, ideal patch, which is taken to stay as it is. A rate is that of the most reactive site that was found, however scarce, so a face with few such sites can seem as reactive as one with many. Steps, grain boundaries, dirt, later reactions, the precursor's decomposition in the gas and the growth of nuclei are left out, so a ratio of first steps' rates isn't a film's selectivity. This method's transition states missed our check against measurements: r²SCAN+rVV10 put 18 of 19, mostly of small molecules on silicon and metals, lower against the gas than experiments do, and was off by 0.38 eV on average (76% of their mean size, or 3.7 decades in a rate at 250 °C), and rev-vdW-DF2 by 0.30 eV (59%). A second check judged r²SCAN+rVV10's mean errors by pass marks that we fixed beforehand. Its measurements are mostly of small molecules, and its desorptions mostly of weakly bound ones, near 200 K. The 55 free-energy barriers to desorption from metals were 22% off, mostly too high, which passes, but is no better than guessing one value for all (rev-vdW-DF2 was 30% off, mostly too low, and misses). Without Au and Ag r²SCAN+rVV10's error is 32%, which would miss. The 31 on bare oxides and graphite were 18% off, which passes (rev-vdW-DF2 was 29% off, and misses). The 20 prefactors of desorption were 1.5 decades off, mostly too high, which only just passes, but is no better than guessing one value for all. The 16 free-energy barriers to a first reaction on metals were 26% off, mostly too low, which misses (rev-vdW-DF2 was 26% off, mostly too low, and misses). The 14 free-energy barriers to a layer's decomposition on metals were 51% off, mostly too high, which misses, and is no better than guessing one value for all (rev-vdW-DF2 was 50% off, and misses). The worst was four times too high, in a perfect layer that left its fragments no free site, and 3 more layers gave no value. The 10 chances that a precursor reacts at a collision were 4.2 decades off, too high in 8, which misses, and is no better than guessing one value for all (rev-vdW-DF2 was 4.0 decades off, too high in 8, and misses). About half of those references are our estimates from the dose that saturates a face, whereas the calculation is for its best site. The 12 chances that H₂ or CH₄ reacts at a collision with a metal were 1.6 decades off, too high in 12, which passes (rev-vdW-DF2 was 1.0 decades off, too high in 10, and passes). The 43 full layers' densities were 27% off, which misses. On metals the outcome was right for 42 of 43 molecules that react on heating, and 18 of 27 that leave whole, which misses. Another 5 of its slowest cases hadn't ended. No rate was checked for a precursor of Mo, Ru or Hf, on a native oxide, or for any precursor on a layer. The SiOCH slab may not be in its lowest form. ", "definitions": "Energies are electronic ones, in eV, with no zero-point term. A binding energy, a top and a reaction energy count from the surface and the molecule apart, and are negative where they lie lower. A reaction's top is its highest saddle, or what stands in for one, and its products may lie higher still. Its barrier is that top above the whole molecule's bound state, as it's given. No barrier was searched between that state and the gas or a path's start, so the desorption barrier is taken as the binding's size. A reaction's values are those of the site where its path was followed, and its product may lie lower at another. A table of the fastest reaction's rates takes each method's own fastest at each temperature. But on a layer each reaction's way in from the gas was followed too, and gives the top where it's the harder step. A layer's loss counts from the intact layer, with any co-reactant apart. It's that of one of the better-held molecules, so a weaker one may go sooner, and the last ones later. A method that has no value for it is given r²SCAN+rVV10's in the fates. Those and the uptakes are a freshly dosed layer's, before any co-reactant. A star marks what is bound to the surface, and ·H a molecule or ligand that has taken up a hydrogen.", "rates": {"about": "Rates are by transition-state theory, from each named method's energies on r²SCAN+rVV10's structures, with a value for each temperature. The spread is the range of the methods' logarithms. rev-vdW-DF2 and optB88-vdW are close kin, so their agreement shows little. Gases are ideal, with their translation, rigid rotation, symmetry number and spin. Calculated vibrations are r²SCAN+rVV10's harmonic ones, of the whole molecule and of the surface's light atoms that it engages. A small imaginary one counts as real, and any under 50 cm⁻¹ is raised to that. Estimated vibrations come from a rule of ours, which turns a gas's rigid motions into soft vibrations and is fitted to calculated ones, so their prefactors are only typical ones. On 919 calculated states, most of them outside that fit, it misses the free energy's thermal part by 12% on average (about 13-fold in a rate at 280 °C), and by far more with bulky ligands, so it's shifted to match a like calculated state where there is one. For a bulky precursor that is bonded or reacting on an insulator's layer, that shift instead comes from fits of ours to how tightly its structure is held, made on about 4,000 calculated states. With each face left out in turn, they miss those states' thermal part by 5% on average (about threefold in a rate at 250 °C). They're less sure in the most crowded states, and at a top that is no saddle. On a conductor's layer the same fits are used, and are less sure, since they were made on insulators. They're corrected there by half of their mean miss on the clean face, for that precursor or else for others. Every site is taken to cover 0.2 nm², to match the calculated one, to ignore its neighbours and to trap each molecule that strikes it while it's empty. Desorption follows from that by detailed balance. “At once” marks a constant over kT/h, about 10¹³ s⁻¹, where this theory fails and no spread is given. A reaction's rate is how fast an unreacted site is converted for good, if that were its only reaction. A product can fall back until its by-product leaves, or until a further step uses it up, which is assumed to take a second. Only the time that a site spends unreacted is counted, so a rate can exceed that step's. A layer's group that leaves as a molecule counts as lost only once it's in the gas. An H atom that splits off an arriving molecule on a metal is assumed not to return. The rate includes the wait for a molecule, so it can't exceed the collisions, and methods that all reach that limit may still differ on the barrier. Tunnelling, other conformers and a weakly bound molecule's free gliding are left out, so the spread isn't the whole error. These are single steps on an ideal face, and not rates of growth.", "celsius": [150, 250, 350], "pressures_Pa": {"precursor": 10, "inhibitor": 100, "co-reactant": 100}}, "surfaces": {"Ru(0001)": {"is": "bare Ru(0001)", "work_function_eV": {"r²SCAN+rVV10": 5.15}}, "SiOCH": {"is": "methylated amorphous SiO₂ (a model of SiOCH), with 2.8 Si–CH₃ and 1.4 OH per nm²", "note": "This is one patch of 1.5 nm² of one glass, whose sites differ from each other and from other patches'. It has strained small rings, and hollows about 5 Å deep. Its methyls are all on top, where a real low-k film also has them inside, and often pores.", "slab's_band_edges_from_the_vacuum_eV": {"r²SCAN+rVV10": {"highest_filled": -7.73, "lowest_empty": -1.43}, "HSE06-D3(BJ)": {"highest_filled": -8.57, "lowest_empty": -1.24}}}}, "precursor_on_the_clean_surfaces": {"Ru(0001)": {"cell": "1.01 nm², 64 atoms before the gas, 3×3 k-points and 510 eV", "doubts": ["Some of these results are doubtful; see the notes after them."], "whole_molecule": {"shortest_distances_Å": {"its Ru to the face's Ru": 2.6, "its C to the face's Ru": 2.1}, "its_most_stretched_bond": "Ru–C, by 100%", "bader_charge_of_the_bound_molecule_e": -0.73, "binding_energy_eV": {"r²SCAN+rVV10": -3.23, "rev-vdW-DF2": -2.71, "optB88-vdW": -2.52, "spread": "0.71 eV (22%)"}, "vibrations": "calculated", "desorption": {"log10_prefactor_per_second_at_250_C": 19.5, "log10_rate_constant_per_second": {"r²SCAN+rVV10": [-21.1, -13.4, -8.1], "rev-vdW-DF2": [-14.9, -8.3, -3.9], "optB88-vdW": [-12.7, -6.5, -2.3], "spread": [8.4, 6.9, 5.8]}}}, "fastest_reaction_by_r²SCAN+rVV10_at_250_C": {"equation": "Ru(EtCp)(dmpd) → C₁₄H₁₉Ru* + H*, by C–H scission", "doubts": ["Its top is the highest structure on the lowest way through all that DFT's search calculated, and may be no true saddle.", "Some of these results are doubtful; see the notes after them."], "sort": "scission of one of its C–H bonds", "lengths_at_its_top_Å": {"C–H, parting": 1.54}, "bader_charge_of_the_gas's_atoms_at_its_end_e": -1.09, "barrier_eV": {"r²SCAN+rVV10": 0.22, "rev-vdW-DF2": 0.22, "optB88-vdW": 0.28, "spread": "0.06 eV (27%)"}, "top_eV": {"r²SCAN+rVV10": -3.01, "rev-vdW-DF2": -2.49, "optB88-vdW": -2.24, "spread": "0.77 eV (26%)"}, "reaction_energy_eV": {"r²SCAN+rVV10": -3.53, "rev-vdW-DF2": -2.98, "optB88-vdW": -2.74, "spread": "0.79 eV (22%)"}, "vibrations": "calculated", "log10_prefactor_per_second_at_250_C": 13.0, "notes_on_the_results": {"doubts": ["An approximate top stands in for its transition state, so its rate is rough."]}}, "log10_rate_of_the_fastest_reaction_per_site_per_second": {"r²SCAN+rVV10": [4.2, 4.1, 4.1], "rev-vdW-DF2": [4.2, 4.1, 4.1], "optB88-vdW": [4.2, 4.1, 4.1], "spread": [0.0, 0.0, 0.0]}, "notes_on_the_results": {"doubts": ["The bound molecule comes within 2.5 Å of its periodic image, so its energy includes that contact.", "The bound molecule has a bond far longer than in the gas (Ru–C, by 100%), so it's only loosely called whole. Its binding, and the barriers that count from it, are those of a molecule that has already opened or partly come apart."]}}}, "inhibitor_on_the_clean_surfaces": {"Ru(0001)": {"cell": "1.01 nm², 64 atoms before the gas, 3×3 k-points and 540 eV", "whole_molecule": {"shortest_distances_Å": {"its O to the face's Ru": 2.26}, "bader_charge_of_the_bound_molecule_e": -0.05, "binding_energy_eV": {"r²SCAN+rVV10": -1.86, "rev-vdW-DF2": -1.43, "optB88-vdW": -1.58, "spread": "0.43 eV (23%)"}, "vibrations": "calculated", "desorption": {"log10_prefactor_per_second_at_250_C": 20.2, "log10_rate_constant_per_second": {"r²SCAN+rVV10": [-1.2, 2.9, 5.6], "rev-vdW-DF2": [3.9, 7.0, 9.1], "optB88-vdW": [2.1, 5.6, 7.9], "spread": [5.1, 4.1, 3.5]}}}, "fastest_reaction_by_r²SCAN+rVV10_at_250_C": {"equation": "Si(nPr)(OMe)₃ → C₆H₁₅O₃Si* + H*, by C–H scission", "doubts": ["Some of these results are doubtful; see the notes after them."], "sort": "scission of one of its C–H bonds", "lengths_at_its_top_Å": {"C–H, parting": 1.5}, "bader_charge_of_the_gas's_atoms_at_its_end_e": -0.64, "barrier_eV": {"r²SCAN+rVV10": 0.45, "rev-vdW-DF2": 0.5, "optB88-vdW": 0.65, "spread": "0.20 eV (44%)"}, "top_eV": {"r²SCAN+rVV10": -1.41, "rev-vdW-DF2": -0.93, "optB88-vdW": -0.93, "spread": "0.48 eV (34%)"}, "reaction_energy_eV": {"r²SCAN+rVV10": -2.33, "rev-vdW-DF2": -1.81, "optB88-vdW": -1.79, "spread": "0.54 eV (23%)"}, "vibrations": "calculated and estimated", "log10_prefactor_per_second_at_250_C": 11.0, "notes_on_the_results": {"doubts": ["By r²SCAN+rVV10 at 250 °C its H could return within a second, so its rate holds only if that H is carried off.", "Its reaction energy is that of a lower form of the product, to which no way was calculated."]}}, "log10_rate_of_the_fastest_reaction_per_site_per_second": {"r²SCAN+rVV10": [5.3, 5.3, 5.2], "rev-vdW-DF2": [5.3, 5.1, 4.0], "optB88-vdW": [4.6, 5.0, 4.0], "spread": [0.7, 0.3, 1.2]}, "other_reactions": [{"equation": "Si(nPr)(OMe)₃ → Si(nPr)(OMe)₂* + OMe*", "doubts": ["Some of these results are doubtful; see the notes after them."], "r²SCAN+rVV10": {"reaction_energy_eV": -2.34}, "notes_on_the_results": {"doubts": ["At 250 °C its product mostly falls back.", "Its reaction energy is that of a lower form of the product, to which no way was calculated."]}}]}, "SiOCH": {"cell": "1.45 nm², 109 atoms before the gas, 1×1 k-points and 540 eV", "whole_molecule": {"shortest_distances_Å": {"its O to the face's H": 1.65}, "bader_charge_of_the_bound_molecule_e": 0.04, "binding_energy_eV": {"r²SCAN+rVV10": -1.0, "rev-vdW-DF2": -0.93, "optB88-vdW": -1.26, "HSE06-D3(BJ)": -1.11, "ωB97M-V": -1.05, "spread": "0.33 eV (33%)"}, "vibrations": "calculated", "desorption": {"log10_prefactor_per_second_at_250_C": 19.6, "log10_rate_constant_per_second": {"r²SCAN+rVV10": [9.0, 11.0, 12.4], "rev-vdW-DF2": [9.8, 11.7, 12.9], "optB88-vdW": [5.8, 8.5, 10.3], "HSE06-D3(BJ)": [7.6, 9.9, 11.5], "ωB97M-V": [8.3, 10.5, 12.0], "spread": [4.0, 3.2, 2.6]}}}, "fastest_reaction_by_r²SCAN+rVV10_at_250_C": {"equation": "O–H* + Si(nPr)(OMe)₃ → O–Si(nPr)(OMe)₂* + MeOH", "doubts": ["Some of these results are doubtful; see the notes after them."], "sort": "exchange of its OMe with the face's O–H", "lengths_at_its_top_Å": {"O–H, parting": 1.46, "Si–O, parting": 1.82, "H–O, forming": 1.04, "Si–O, forming": 2.11}, "barrier_eV": {"r²SCAN+rVV10": 1.19, "rev-vdW-DF2": 1.17, "optB88-vdW": 1.21, "HSE06-D3(BJ)": 1.28, "ωB97M-V": 1.19, "spread": "0.11 eV (9%)"}, "top_eV": {"r²SCAN+rVV10": 0.19, "rev-vdW-DF2": 0.24, "optB88-vdW": -0.05, "HSE06-D3(BJ)": 0.17, "ωB97M-V": 0.14, "spread": "0.29 eV (153%)"}, "reaction_energy_with_the_by_product_in_the_gas_eV": {"r²SCAN+rVV10": -0.67, "rev-vdW-DF2": -0.62, "optB88-vdW": -0.88, "HSE06-D3(BJ)": -0.86, "ωB97M-V": -0.77, "spread": "0.26 eV (39%)"}, "desorption_barrier_of_the_by_product_eV": {"r²SCAN+rVV10": 0.34, "rev-vdW-DF2": 0.3, "optB88-vdW": 0.4, "HSE06-D3(BJ)": 0.33, "ωB97M-V": 0.34, "spread": "0.10 eV (29%)"}, "vibrations": "calculated", "log10_prefactor_per_second_at_250_C": 10.7, "notes_on_the_results": {"doubts": ["One of its bonds parts where no saddle was located, so its saddle is that of another stage."]}}, "log10_rate_of_the_fastest_reaction_per_site_per_second": {"r²SCAN+rVV10": [-6.9, -6.3, -5.9], "rev-vdW-DF2": [-7.5, -6.8, -6.3], "optB88-vdW": [-4.1, -4.0, -4.0], "HSE06-D3(BJ)": [-6.7, -6.1, -5.8], "ωB97M-V": [-6.3, -5.8, -5.5], "spread": [3.4, 2.8, 2.3]}}}, "inhibitor_layers": {"Ru(0001)": {"form": "a layer of SiC₆H₁₅O₃ from Si(nPr)(OMe)₃, held by C–Ru and O–Ru bonds (Si(nPr)(OMe)₃ → SiC₆H₁₅O₃* + ½ H₂)", "molecules_in_the_cell": 3, "molecules_per_nm2": 1.9, "height_Å": 6.3, "bonds_to_the_face": {"C–Ru": {"for_each_molecule": 1.0, "mean_Å": 2.18}, "O–Ru": {"for_each_molecule": 2.0, "mean_Å": 2.29}}, "share_of_the_face_hidden_from_above": 0.91, "widest_opening_from_above_Å": 1.5, "widest_opening_with_one_missing_Å": 5.5, "energy_of_adding_the_first_eV": {"r²SCAN+rVV10": -1.76, "rev-vdW-DF2": -1.34, "optB88-vdW": -1.39, "spread": "0.42 eV (24%)"}, "loss_by_heat": {"equation": "C₆H₁₅O₃Si* → C₆H₁₄O₃Si + H*", "doubts": ["Some of these results are doubtful; see the notes after them."], "top_eV": {"r²SCAN+rVV10": 0.68, "rev-vdW-DF2": 0.66, "optB88-vdW": 0.75, "spread": "0.09 eV (13%)"}, "note": "In r²SCAN+rVV10 its top is crossed far faster than this, and the rate is set by the escape of what leaves.", "reaction_energy_with_the_by_product_adsorbed_eV": {"r²SCAN+rVV10": -0.1, "rev-vdW-DF2": -0.06, "optB88-vdW": 0.03, "spread": "0.13 eV (130%)"}, "reaction_energy_with_the_by_product_in_the_gas_eV": {"r²SCAN+rVV10": 2.07, "rev-vdW-DF2": 1.68, "optB88-vdW": 1.92, "spread": "0.39 eV (19%)"}, "vibrations": "calculated", "log10_rate_per_molecule_per_second": {"r²SCAN+rVV10": [-3.8, 1.1, 4.4], "rev-vdW-DF2": [1.3, 5.2, 7.8], "optB88-vdW": [-0.5, 3.7, 6.5], "spread": [5.1, 4.1, 3.4]}, "notes_on_the_results": {"doubts": ["The layer is crowded, in that its weakest molecule gains 0.7 eV less than a lone one in r²SCAN+rVV10. Any one molecule's loss can relieve that, so a fast loss may only thin the layer.", "Its molecules also rest on the face by a fully bonded N, O or S. Scissions at that atom weren't searched, so the layer may go far sooner than this."]}}}, "SiOCH": {"form": "a layer of SiC₅H₁₃O₂ from Si(nPr)(OMe)₃, held by Si–O bonds, in place of some of the face's H (Si(nPr)(OMe)₃ + H* → SiC₅H₁₃O₂* + CH₄O)", "doubts": ["Some of these results are doubtful; see the notes after them."], "molecules_in_the_cell": 1, "molecules_per_nm2": 0.7, "height_Å": 3.7, "bonds_to_the_face": {"Si–O": {"for_each_molecule": 1.0, "mean_Å": 1.63}}, "share_of_the_face_hidden_from_above": 0.32, "widest_opening_from_above_Å": 8.2, "face's_protons_left_in_the_cell": {"O–H": 1}, "energy_of_adding_the_first_eV": {"r²SCAN+rVV10": -0.73, "rev-vdW-DF2": -0.69, "optB88-vdW": -0.93, "HSE06-D3(BJ)": -0.88, "ωB97M-V": -0.81, "spread": "0.24 eV (33%)"}, "notes_on_the_results": {"doubts": ["By r²SCAN+rVV10 this form wouldn't be taken up in 100 s at 100 Pa and then stay for a second, between 100 and 300 °C, so the layer may not form.", "The layer that we call full hides 32% of the face, not counting the face's own groups, and has an opening 8.2 Å wide. Molecules in another form might fill that."]}}}, "precursor_on_a_full_layer": {"Ru(0001)": {"note": "These take the layer as given, though r²SCAN+rVV10 doesn't show it to stay at 250 or 350 °C.", "cell": "1.57 nm², with 175 atoms in the slab and its layer, 2×2 k-points and a cutoff of 540 eV", "whole_molecule": {"shortest_distances_Å": {"its H to an inhibitor's H": 2.04}, "height_of_its_Ru_above_the_undisturbed_layer's_highest_heavy_atom_Å": 1.8, "bader_charge_of_the_bound_molecule_e": 0.01, "binding_energy_eV": {"r²SCAN+rVV10": -0.76, "rev-vdW-DF2": -0.63, "optB88-vdW": -0.92, "spread": "0.29 eV (38%)"}, "vibrations": "estimated", "desorption": {"log10_prefactor_per_second_at_250_C": 18.9, "log10_rate_constant_per_second": {"r²SCAN+rVV10": [11.2, 12.7, "at once"], "rev-vdW-DF2": [12.7, "at once", "at once"], "optB88-vdW": [9.3, 11.2, 12.4], "spread": [3.4, null, null]}}}, "fastest_reaction_by_r²SCAN+rVV10_at_250_C": {"equation": "Ru(EtCp)(dmpd) → C₁₄H₁₉Ru* + H*, by C–H scission", "doubts": ["Some of these results are doubtful; see the notes after them."], "sort": "scission of one of its C–H bonds", "lengths_at_its_top_Å": {"C–H, parting": 1.84}, "barrier_eV": {"r²SCAN+rVV10": 1.93, "rev-vdW-DF2": 2.01, "optB88-vdW": 2.02, "spread": "0.09 eV (5%)"}, "reaction_energy_eV": {"r²SCAN+rVV10": 0.53, "rev-vdW-DF2": 0.76, "optB88-vdW": 0.53, "spread": "0.23 eV (43%)"}, "vibrations": "estimated", "log10_prefactor_per_second_at_250_C": 12.3, "notes_on_the_results": {"doubts": ["By r²SCAN+rVV10 at 250 °C its H could return within a second, so its rate holds only if that H is carried off.", "Its saddle wasn't followed down to the reactants and the products.", "Its product has a RuC₁₄H₁₉ with no bond to the face or the layer. Whether that would stay wasn't calculated."]}}, "log10_rate_of_the_fastest_reaction_per_site_per_second": {"r²SCAN+rVV10": [-14.6, -12.3, -10.8], "rev-vdW-DF2": [-17.1, -14.4, -12.5], "optB88-vdW": [-13.8, -11.7, -10.2], "spread": [3.3, 2.7, 2.3]}}, "SiOCH": "It wasn't calculated, since this layer isn't shown to stay at any of these temperatures, by any of the methods."}, "precursor_on_a_layer_with_one_molecule_missing": {"Ru(0001)": {"note": "These take the layer as given, though r²SCAN+rVV10 doesn't show it to stay at 250 or 350 °C.", "cell": "1.57 nm², with 150 atoms in the slab and its layer, 2×2 k-points and a cutoff of 540 eV", "not_searched": ["No further reaction was searched, since in the learned potential the precursor reacts freely with the face itself."], "whole_molecule": {"shortest_distances_Å": {"its C to the face's Ru": 2.36}, "height_of_its_Ru_above_the_undisturbed_layer's_highest_heavy_atom_Å": -0.9, "bader_charge_of_the_bound_molecule_e": -0.12, "binding_energy_eV": {"r²SCAN+rVV10": -1.25, "rev-vdW-DF2": -0.93, "optB88-vdW": -1.19, "spread": "0.32 eV (26%)"}, "vibrations": "estimated", "desorption": {"log10_prefactor_per_second_at_250_C": 18.6, "log10_rate_constant_per_second": {"r²SCAN+rVV10": [3.5, 6.4, 8.4], "rev-vdW-DF2": [7.3, 9.5, 10.9], "optB88-vdW": [4.3, 7.0, 8.9], "spread": [3.8, 3.1, 2.5]}}}, "fastest_reaction_by_r²SCAN+rVV10_at_250_C": {"equation": "Ru(EtCp)(dmpd) → C₁₄H₁₉Ru* + H*, by C–H scission", "doubts": ["Some of these results are doubtful; see the notes after them."], "sort": "scission of one of its C–H bonds", "lengths_at_its_top_Å": {"C–H, parting": 1.48}, "barrier_eV": {"r²SCAN+rVV10": 0.22, "rev-vdW-DF2": 0.24, "optB88-vdW": 0.25, "spread": "0.03 eV (14%)"}, "top_eV": {"r²SCAN+rVV10": -1.03, "rev-vdW-DF2": -0.69, "optB88-vdW": -0.94, "spread": "0.34 eV (33%)"}, "reaction_energy_eV": {"r²SCAN+rVV10": -1.75, "rev-vdW-DF2": -1.31, "optB88-vdW": -1.57, "spread": "0.44 eV (25%)"}, "vibrations": "estimated", "log10_prefactor_per_second_at_250_C": 12.8, "notes_on_the_results": {"doubts": ["By r²SCAN+rVV10 at 250 °C its H could return within a second, so its rate holds only if that H is carried off."]}}, "log10_rate_of_the_fastest_reaction_per_site_per_second": {"r²SCAN+rVV10": [4.2, 4.1, 4.1], "rev-vdW-DF2": [4.2, 4.1, 4.0], "optB88-vdW": [4.2, 4.1, 4.1], "spread": [0.0, 0.0, 0.1]}}, "SiOCH": "It wasn't calculated, since this layer isn't shown to stay at any of these temperatures, by any of the methods."}, "comparison": {"about": "These are calculated steps on ideal slabs, and no forecast of whether or where a film grows, even where the methods agree. A rule that we built on such steps called 22 of 50 published cases of selective deposition rightly (44%), where always saying “no selectivity” gets 25. What follows comes from the same states as the rates above. The precursor's uptake is how often an empty site gains it for at least a second. Where the bound molecule stays that long, every collision is assumed to count, less any that a calculated saddle before that state turns back. Otherwise it's the collisions times the chance of its likeliest reaction that leaves its central atom there. It has a range where a product can fall back or carry that atom off, or where the whole molecule, if it ignored its neighbours, would fill most sites but leaves within a second, as the further step that uses that state up takes a second or no time. Where r²SCAN+rVV10 has a by-product leave within that second, its calculated exit is the further step, and gives no range. By our own criterion the inhibitor stays where a lone molecule takes the layer's form within 100 s at 100 Pa, and then can't return to the gas within a second. A form that loses an H to a metal, or an acidic one to a bare metallic nitride's N or a metal's adsorbed O (whose hop to the metal is assumed), stays instead unless it's over 0.2 eV uphill in free energy, with that H adsorbed or gone as H₂ at 0.1 Pa, and always where we lack the H's energy. The layer is then taken to be complete, unless heat removes one of its molecules, or takes one over the top of a scission on a metal (other than a β hydrogen's), within a second, which may only thin it, and the precursor then has no rate. Nor has it where a form that wouldn't last crosses such a top, or loses one of two fragments other than H, sooner than it returns to the gas. Otherwise, where no form stays the surface is taken to be clean, though a few molecules may still break there, and where only another form does, whose layer wasn't calculated, the precursor has no rate. A layer is full by our own cut-off on what a further molecule gains, and a missing molecule's site is as it was before the inhibitor came. Further bonds, cross-links and reactions of a molecule's leftover ligands are left out, and only a few sorts of loss were searched. A form that has given off a by-product is assumed not to return, though on a hydroxylated oxide it might, by taking a neighbouring OH's proton.", "the_inhibitor's_fate": {"Ru(0001)": {"note": "These leave out a possible way of decomposing, which wasn't searched.", "r²SCAN+rVV10": ["stays but loses a further H", "thins or decomposes", "thins or decomposes"], "rev-vdW-DF2": ["thins or decomposes", "thins or decomposes", "thins or decomposes"], "optB88-vdW": ["stays but loses a further H", "thins or decomposes", "thins or decomposes"]}, "SiOCH": {"r²SCAN+rVV10": ["reacts too slowly to stay", "reacts too slowly to stay", "reacts too slowly to stay"], "rev-vdW-DF2": ["reacts too slowly to stay", "reacts too slowly to stay", "reacts too slowly to stay"], "optB88-vdW": ["reacts too slowly to stay", "reacts too slowly to stay", "reacts too slowly to stay"], "HSE06-D3(BJ)": ["reacts too slowly to stay", "reacts too slowly to stay", "reacts too slowly to stay"], "ωB97M-V": ["reacts too slowly to stay", "reacts too slowly to stay", "reacts too slowly to stay"]}}, "log10_of_the_precursor's_uptake_on_Ru(0001)_over_that_on_SiOCH": {"without the inhibitor": {"r²SCAN+rVV10": ["11.2 to 12.7", 11.0, 9.5], "rev-vdW-DF2": ["11.8 to 13.3", 10.9, 9.7], "optB88-vdW": ["7.4 to 8.9", 7.7, 6.8], "spread": [4.4, 3.3, 2.9]}}, "at_250_C": {"the inhibitor": "By r²SCAN+rVV10, on Ru(0001) the inhibitor thins or decomposes, and on SiOCH it reacts too slowly to stay. On Ru(0001) heat removes a better-held molecule of the layer in about 10^-1 s (C₆H₁₅O₃Si* → C₆H₁₄O₃Si + H*, +2.1 eV), which may only thin it, as it's crowded. What that leaves can differ from the calculated gap.", "without the inhibitor": "By r²SCAN+rVV10, on Ru(0001) the precursor binds by 3.2 eV and stays, and is assumed to be taken up at every collision, which is an upper limit, as any barrier on its way in is left out. On Ru(0001) its bound state already has a bond far longer than in the gas, and so is partly reacted. On SiOCH the precursor is taken up by reacting (O–H* + Ru(EtCp)(dmpd) → O–Ru(EtCp)* + Hdmpd), at about 10^-7 s⁻¹. On SiOCH that reaction may have an easier way than the one that is given, so the rate may be too low. Its calculated uptake is at least tenfold faster on Ru(0001) by all 3 methods."}}, "run_times": {"about": "Measured hours of all the calculations that this pair draws on, most of which other records share. A card is a GPU.", "programs": ["dft", "dft", "PET-MAD-S 1.6.0", "dft-python", "simple-dftd3 1.7"], "r²SCAN+rVV10": {"core_hours": 2330.1, "card_hours": 1.89}, "rev-vdW-DF2": {"core_hours": 223.76}, "optB88-vdW": {"core_hours": 266.09}, "HSE06-D3(BJ)": {"core_hours": 3.42, "card_hours": 0.1}, "ωB97M-V": {"core_hours": 9.43, "card_hours": 0.22}, "searches, and other runs": {"core_hours": 520.65, "card_hours": 0.24}}}